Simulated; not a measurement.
{"formula": "GeO", "space_group": "I4/m", "property": "electric field gradients and quadrupole couplings", "method": {"name": "r²SCAN+rVV10", "program": "dft", "known_error": "In our tests on 74 crystals, 83 quadrupole couplings of various elements lay typically 10% from the measured ones, and within 25% four times in five, though small ones can be far off."}, "notes": ["The gradients are for atoms at rest. Vzz is the tensor's principal value of largest size. A coupling is the size of eQVzz/h, for the isotope's tabulated quadrupole moment Q (Stone, IAEA, INDC(NDS)-0833, 2021).", "The remaining notes are on the crystal's structure and ground state.", "The gap in r²SCAN+rVV10 is typically 20 to 30% too narrow, by our tests."], "caution": "The crystal's structure or ground state is in some doubt; see the notes after the results.", "structure": {"cell": {"a": 9.623, "c": 2.933}, "sites": [["Ge", "8h", 0.0499, 0.2706, 0], ["O", "8h", 0.123, 0.6274, 0]], "relaxed_in": "r²SCAN+rVV10", "starting_structure": "a calculated one from the Alexandria database"}, "values": {"sites": {"Ge": {"Vzz_1e21_V_per_m2": -14.6, "asymmetry": 0.22, "isotope": "73Ge", "quadrupole_coupling_size_MHz": 69.3, "highest_NQR_line_MHz": 11.5}, "O": {"Vzz_1e21_V_per_m2": -9.6, "asymmetry": 0.27, "Vzz_axis": "at right angles to c", "isotope": "17O", "quadrupole_coupling_size_MHz": 5.94, "highest_NQR_line_MHz": 1.76}}}, "ground_state": {"method": "r²SCAN+rVV10", "program": "dft", "energy_above_hull_meV_per_atom": 242, "magnetic_order": "none"}, "notes_on_the_results": {"notes": ["By Löwdin's projections, O's p orbital along the axis of Vzz holds 1.84 electrons, and the two across it 1.57 each on average. These counts move charge from anions to cations, so they compare only between sites with like neighbours, and to about 0.03 electron. In our tests such counts followed large changes of a gradient, but not always those of about 10%.", "The remaining notes are on the crystal's structure and ground state.", "Another structure of this formula, one built by analogy with a form of PbO, in space group Pca2_1, whose strongest bonds, judged by their lengths, form layers, lies 72 meV per atom below the crystal."]}, "run_times": {"this_property": ["r²SCAN+rVV10 single point with electric field gradients (8 atoms, 324 k-points): 11 s on 4 vCPUs (AMD EPYC).", "r²SCAN+rVV10 single point (8 atoms, 324 k-points): 14 s on 4 vCPUs (AMD EPYC).", "Together these used 1.7 vCPU-minutes."]}}